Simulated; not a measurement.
{"formula": "MnPaSe3", "space_group": "Cmcm", "property": "relaxed structure and formation energy", "method": {"name": "r²SCAN", "program": "dft", "known_error": "On compounds of Pa to Cm in our tests, with or without rVV10, it missed over 50 measured formation enthalpies by 0.07 to 0.08 eV per atom and 147 volumes by 2.2% on average. Its competing phases and elements may have used any of our builds. Put on one zero, their energies agreed within 0.13 meV per atom in nine of ten, but about one magnetic run in fifty ended in another state."}, "notes": ["A learned potential took the relaxation's first steps, and DFT finished it. No distortion of lower symmetry was looked for, except any that an order of spins or orbitals brings, so the crystal may be unstable against one.", "The values with spin–orbit coupling rest on a further run, with no atom moved and the spins started along c. All the others leave it out. With Pa to Cm we haven't tested the coupling's effect on the formation energy against measurement, and it can differ much between functionals and between programs.", "The hull is built from a list of measured and predicted phases of these elements, in the same method. Most of those were relaxed by a learned potential and then loosely by DFT, which in a few left the potential's cell as it was.", "In our tests the cohesive energies of 22 transition metals missed by 0.4 eV per atom on average, and a compound carries its elements' errors in proportion.", "In our tests the cohesive energies of Th to Cm missed by up to 1 eV per atom.", "A label such as Se1 counts that element's sites, in the structure's order.", "Our list of phases has no other structure of this formula, so none was compared.", "Few compounds of Pa have been made, so a missing competing phase is likelier than usual.", "A partly filled 5f shell has several states in r²SCAN, and a calculation can end in one that is up to 0.1 eV per atom above the lowest, with another gap and another ranking of the magnetic orders.", "The moments on protactinium are the spins alone, without the orbital moment, which opposes the spin and is usually as large or larger. The real moments on protactinium, and their order, may be quite different, or they may vanish.", "Protactinium has no stable isotope, so this crystal is radioactive.", "Its two gaps alone don't show whether spin–orbit coupling has inverted the bands.", "With spin–orbit coupling a gap in r²SCAN is usually too narrow, unless the bands are inverted, so it needn't be nearer the real one than the gap without.", "r²SCAN can choose the wrong magnetic order, or give one to a crystal that really has none."], "caution": "Some of these results are doubtful; see the notes after them.", "structure": {"cell": {"a": 3.906, "b": 12.758, "c": 9.297}, "sites": [["Mn", "4a", 0, 0, 0], ["Pa", "4c", 0, 0.2496, 0.25], ["Se", "4c", 0, 0.9156, 0.25], ["Se", "8f", 0, 0.3558, 0.5594]], "relaxed_in": "r²SCAN", "before_relaxation": {"source": "a calculated one, made by putting other elements into a structure from the Materials Project or the Crystallography Open Database and relaxing it with the learned potential PET-OMat", "space_group": "Cmcm", "cell": {"a": 3.923, "b": 12.385, "c": 9.297}, "sites": [["Mn", "4a", 0, 0, 0], ["Pa", "4c", 0, 0.242, 0.25], ["Se", "4c", 0, 0.913, 0.25], ["Se", "8f", 0, 0.3569, 0.557]]}}, "values": {"formation_energy_eV_per_atom": -1.362, "energy_above_hull_meV_per_atom": 0, "cohesive_energy_eV_per_atom": 4.8, "band_gap_eV": 0.22, "gap_is_direct": false, "least_direct_gap_eV": 0.4, "density_g_per_cm3": 7.5, "volume_Å3_per_atom": 23.16, "magnetic_order": "antiferromagnetic", "kind_of_order_is_decided_in_this_method": true, "net_moment_μB_per_formula_unit": 0.0, "formation_energy_with_spin_orbit_eV_per_atom": -1.362, "band_gap_with_spin_orbit_eV": 0.1, "dimensions_of_bonding": 3, "is_polar": false, "nearest_neighbours_Å": {"Mn–Se": 2.56, "Pa–Se": 2.88}, "neighbours": {"Mn": "6 Se (2 at 2.56 and 4 at 2.74 Å) [MnSe₆ octahedron, angles 84 to 96°]", "Pa": "8 Se (2 at 2.88, 4 at 2.96 and 2 at 3.18 Å)", "Se1": "2 Mn at 2.56 Å (130° apart) and 2 Pa at 2.88 Å", "Se2": "2 Mn at 2.74 Å and 3 Pa (2 at 2.96 and 1 at 3.18 Å)"}, "shortest_distances_of_other_pairs_Å": {"Mn–Mn": 3.91, "Pa–Pa": 3.91, "Mn–Pa": 3.94}, "lowest_mixture_of_other_formulas": [{"formula": "PaSe2", "space_group": "Pnma", "share_of_atoms": 0.6, "formation_energy_eV_per_atom": -1.641, "structure_is_by_analogy": true}, {"formula": "MnSe", "space_group": "F-43m", "share_of_atoms": 0.4, "formation_energy_eV_per_atom": -0.94, "structure_is_from": "the Materials Project"}], "energy_above_that_mixture_meV_per_atom": -2}, "notes_on_the_results": {"notes": ["Through its 6 Se, Mn shares edges with 2 Mn and 6 Pa, and corners with 2 Mn (Mn–Se–Mn 130°) and 4 Pa. Through its 8 Se, Pa shares faces with 2 Pa, edges with 6 Mn and 4 Pa, and corners with 4 Mn.", "The formation energy is relative to antiferromagnetic δ-Mn (lower in r²SCAN than its usual form), tetragonal Pa and trigonal Se.", "The MnSe in the mixture lies 40 meV per atom below its usual form, which is in space group Fm-3m (COD 1541251).", "The relaxed crystal is itself among the listed phases, one built by analogy with a form of MnUSe₃.", "In its magnetic order, a distortion shifts atoms by up to 0.01 Å, which is averaged out in the structure that is given.", "The band gap is indirect, from the zone-boundary point k = (0, 0, 0.5) to a point near k = (0.4, 1, 0). The least direct gap lies at the zone-boundary point k = (0, 0, 0.5). r²SCAN puts the filled 5f levels of protactinium too high and the empty ones too low, so the real gap may be much wider than r²SCAN's. Here k is in the reciprocal axes of the conventional cell."]}, "run_times": {"relaxation_and_ground_state": ["r²SCAN single point, 7 runs (10 atoms, spin-polarised): from 13 s (40 k-points) to 30 s (162 k-points, light settings) on 4 vCPUs (AMD EPYC), summing to 2.8 min.", "r²SCAN single point, 15 runs (spin-polarised): from 10 s (10 atoms, 144 k-points, light settings) to 66 s (20 atoms, 90 k-points, light settings) on 16 vCPUs (AMD EPYC), summing to 6.0 min.", "r²SCAN relaxation, 2 runs (10 atoms, spin-polarised): 25 s (96 k-points, 5 steps) and 26 s (160 k-points, 7 steps) on 16 vCPUs (AMD EPYC).", "r²SCAN single point with band energies, 2 runs (10 atoms, 160 k-points, spin-polarised): 25 s (bands at 32 k-points) and 51 s (bands at 179 k-points) on 16 vCPUs (AMD EPYC).", "r²SCAN single point with band energies (10 atoms, 81 k-points, bands at 16 k-points, spin-polarised): 40 s on 4 vCPUs (AMD EPYC).", "r²SCAN+SOC single point with band energies, 2 runs (10 atoms, 81 k-points): 39 s (bands at 16 k-points) and 40 s (with a search for the band edges over many further k-points) on 16 vCPUs (AMD EPYC).", "Together these used 2.7 vCPU-hours."]}}